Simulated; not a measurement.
{"formula": "Ag3Mg(AsO4)2", "space_group": "P1", "property": "orbital make-up of the electronic states", "method": {"name": "r²SCAN, with Löwdin's projections of the states", "program": "our DFT code", "known_error": "In our tests on 61 crystals, our DFT code and VASP agreed within 0.05 eV on a centre and 1 point on a share nine times in ten, but another choice of orbitals often changes a share by 10 to 60% of itself, and typically moves a centre by 0.1 eV, or by 0.3 for an early metal's d and 0.7 for a metal's p."}, "notes": ["Our DFT code projects the states on free atoms' orbitals, made orthogonal by Löwdin's method, and our own script averages over energy, so counts and shares are approximate.", "A shell's centre is the mean energy of the middle 80% of its filled states, over all its element's atoms, and its marks are the means around their 10% and 90% points. Its count includes its share of the bonds, so a formally empty shell has one too.", "What a shell has below the lowest energy that is counted, as in the 2s bands of N, O and F, is left out, so its count can be short.", "Energies are from the valence-band top, and states are counted down to −12 eV, or −17 for As 4s. A shell may have gaps between its marks, so its centre is a mean and needn't be a level. Weight in a distant band can pull a mark far out, and the centre too.", "The shares of the highest filled and the lowest empty state are means over any states that are degenerate with them. Those within 0.3 eV can differ, since a flatter band nearby can outweigh that state.", "The rest of the states lies in shells that aren't named, such as most elements' outer s, or in no orbital, as between the atoms. Most metals' empty p shells aren't projected on, so their neighbours' counts and shares take in part of that weight.", "The remaining notes are on the crystal's structure and ground state.", "r²SCAN can choose the wrong magnetic order, or give one to a crystal that really has none."], "caution": "The crystal's structure or ground state is in some doubt; see the notes after the results.", "structure": {"cell": {"a": 5.633, "b": 5.649, "c": 6.537, "alpha": 88.43, "beta": 86.71, "gamma": 90.24}, "sites": [["Ag", "1a", 0, 0, 0], ["Ag", "1a", 0.2817, 0.2473, 0.544], ["Ag", "1a", 0.5424, 0.745, 0.81], ["Mg", "1a", 0.4688, 0.728, 0.317], ["As", "1a", -0.0038, 0.7974, 0.505], ["As", "1a", 0.5211, 0.2515, 0.0442], ["O", "1a", 0.147, 0.93, 0.292], ["O", "1a", 0.2422, 0.6538, 0.5843], ["O", "1a", 0.3397, 0.1239, 0.8721], ["O", "1a", 0.364, 0.4156, 0.2152], ["O", "1a", 0.639, 1.0033, 0.1591], ["O", "1a", 0.7337, 0.4165, 0.9244], ["O", "1a", 0.7664, 0.6322, 0.4446], ["O", "1a", 0.9035, 1.0019, 0.6764]], "relaxed_in": "r²SCAN", "starting_structure": "a calculated one from the Materials Project"}, "values": {"filled_shells": {"Ag 4d": {"electrons_per_atom": 9.7, "centre_eV": -2.06, "lower_mark_eV": -4.2, "upper_mark_eV": -0.6}, "As 4s": {"electrons_per_atom": 0.5, "centre_eV": -9.16, "lower_mark_eV": -9.3, "upper_mark_eV": -7.6}, "As 4p": {"electrons_per_atom": 1.2, "centre_eV": -5.48, "lower_mark_eV": -6.3, "upper_mark_eV": -2.7}, "O 2p": {"electrons_per_atom": 5.0, "centre_eV": -3.39, "lower_mark_eV": -6.5, "upper_mark_eV": -0.9}}, "shares_within_0.3_eV_of_the_valence_band_top_percent": {"Ag 4d": 53, "O 2p": 43, "As 4p": 1, "the rest": 3}, "shares_within_0.3_eV_of_the_conduction_band_bottom_percent": {"Ag 4d": 47, "O 2p": 47, "As 4p": 1, "the rest": 4}, "shares_of_the_highest_filled_state_percent": {"Ag 4d": 57, "O 2p": 39, "As 4p": 1, "the rest": 3}, "shares_of_the_lowest_empty_state_percent": {"Ag 4d": 48, "O 2p": 45, "As 4p": 2, "As 4s": 1, "the rest": 4}, "other_spins_edge_below_the_valence_band_top_eV": 0.03, "other_spins_edge_above_the_conduction_band_bottom_eV": 1.42, "top_and_bottom_have_opposite_spins": false}, "ground_state": {"method": "r²SCAN", "program": "our DFT code", "energy_above_hull_meV_per_atom": 112, "magnetic_order": "ferromagnetic", "kind_of_order_is_decided_in_this_method": false}, "notes_on_the_results": {"notes": ["The remaining notes are on the crystal's structure and ground state.", "The crystal's relaxation moved far from the starting structure.", "Learned potentials relaxed some other structures of this formula and put them higher, and DFT didn't calculate them, so one may still be lower.", "The magnetic order is undecided, since the lowest states are too close to rank with confidence.", "The gap depends on the order: in r²SCAN and on the same k-points, another state, with opposed spins and no net moment, has a gap that is 0.08 eV wider.", "Without a U, the gap in r²SCAN of a compound with moments on an open d shell can be several times too narrow."]}, "run_times": {"this_property": ["Our DFT code, r²SCAN single point with density of states (14 atoms, 5×5×5 k-mesh, 900-point k-mesh for the density of states, spin-polarised): 3.0 min on 16 vCPUs (AMD EPYC)."]}}